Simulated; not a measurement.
{"formula": "CaVRh2", "space_group": "P4/mmm", "property": "Bader charges", "method": {"name": "r²SCAN, with Bader's analysis of the density", "program": "our DFT code", "known_error": "In our tests on over 100 crystals, our DFT code's and VASP's mean charges of an element differed by 0.01 e in the median, and by about 0.3 e at most, in perchlorates, where our DFT code's match a calculation with all the electrons."}, "notes": ["A Bader charge is not an oxidation state: in a salt it's usually smaller, and in an alloy it also counts how the atoms share the space.", "Our own script averages the atoms' charges, and gives any maximum of the density on a bond between two like atoms of a non-metal or metalloid to those atoms.", "Electrons between the atoms, as in an electride, count as an atom's unless the density has a maximum there.", "The remaining notes are on the crystal's structure and ground state.", "r²SCAN can give a metal moments that are too large, or that the real one lacks, and can choose the wrong order."], "values": {"mean_charges_e": {"Ca": 1.24, "V": 1.23, "Rh": -1.24}, "mean_basin_volumes_Å3": {"Ca": 12.9, "V": 9.5, "Rh": 21.9}}, "structure": {"cell": {"a": 3.026, "c": 7.236}, "sites": [["Ca", "1a", 0, 0, 0], ["V", "1b", 0, 0, 0.5], ["Rh", "2h", 0.5, 0.5, 0.3047]], "relaxed_in": "r²SCAN", "starting_structure": "a calculated one from the Alexandria database"}, "ground_state": {"method": "r²SCAN", "program": "our DFT code", "energy_above_hull_meV_per_atom": 48, "magnetic_order": "ferromagnetic"}, "run_times": {"this_property": ["Our DFT code, r²SCAN single point with Bader charges (4 atoms, 3,872 k-points, spin-polarised): 75 s on 4 vCPUs (AMD EPYC)."]}}